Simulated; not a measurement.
{"film": "amorphous Ga–Zn oxide (Ga:Zn = 2:1)", "defect": "an oxygen vacancy", "method": "Plane-wave PAW DFT in VASP 6.6.1, with the potentials In_d, Ga_d_GW, Zn, O and H, at 450 eV, in a periodic amorphous cell of about 72 metal atoms, made self-consistent at the one k-point (¼, ¼, ¼). Each run begins with a rough one in PBEsol, which in a charged cell gives a BRMIX warning, as it starts from neutral atoms. Every run is a single point at a structure that r²SCAN relaxed in our DFT code, in a cell that a learned potential had quenched. A defect's structure is a minimum from a search about one site. It needn't be the lowest there, nor its charge the stable one. The cell has one defect for about 100 O, and a uniform background cancels any charge. Its O are matched to the perfect film's by the least movement, which also names any vacant site, and a distance from the defect is from the nearest of that site and its H. r²SCAN and LAK are meta-GGAs, and HSE06 is a screened hybrid. A shift is a core electron's binding energy, as XPS sees it, less its element's mean in the perfect cell. An initial-state shift has no hole, and is that of the depth of r²SCAN's 1s level, for the metals too. A shift with the hole comes from the cost in total energy of taking an electron from one atom's O 1s, In 3d, Ga 2p or Zn 2p shell and out of the cell, while the valence electrons relax, without spin, and the atoms and the other core electrons are held. That cost less the 1s level's depth is set against its mean over eight O, or two atoms of that metal, drawn at random from the perfect cell, and the difference is added to the initial-state shift. A defect's cell is aligned with the perfect one on the levels of the half of the atoms that lie furthest from the defect. The atoms described are any hydroxyl's O, the nearest metal to any H on metal and, where electrons are trapped, the nearby metal or pair of metals whose spheres gain most s electrons in r²SCAN. Beside an H, those must also match the metals that hold the electrons in our DFT code. If that leaves no O or no metal, the most changed one is added, which is that within 4 Å whose 1s level the defect moves most, up or down. In, Ga and Zn count as bonded to O within 2.65, 2.35 and 2.5 Å, and to H within 2.45, 2.2 and 2.25, and H to O within 1.3.", "film's_making": "The film is modelled by 8 cubic, periodic and stoichiometric cells of 168 atoms, with no surface and no hydrogen of their own. A learned potential cooled each from a melt, at 10 K/ps from 1,900 to 700 K, at no pressure. r²SCAN relaxed the cells to zero pressure, though a cube keeps a shear stress of about 1 GPa, and aged them: it put a vacancy (neutral, and +2) or a proton at each O, or a hydride beside each metal atom, relaxed, undid that and relaxed again, and kept any form that was over 0.04 eV lower with no O–O or metal–metal bond. A wider search can still find lower ones. A sputtered or ALD film isn't made so, and its structure may differ.", "known_errors": "An initial-state shift can have the wrong sign beside a defect: in our first 450 or so defects, r²SCAN's hole added 0.4 to 1.0 eV at a hydroxyl, and took 0.3 to 1.0 eV from a metal with trapped electrons, 0.2 ± 0.1 from a hydride's metal and 0.1 ± 0.2 from an O beside a vacancy. Beside a charged defect that was alone, with no free carriers, the shifts would be roughly 0.2 eV higher for each positive charge and lower for each negative one, which can be 100% of them, and that isn't added. The few drawn atoms leave the zero of the shifts with a hole unsure by about 0.04 eV, or 8% of a shift of 0.5 eV. In five defects' cells, a cutoff of 600 eV or four k-points moved r²SCAN's shifts by at most 0.01 eV, or 2% of their mean size. Between gases, such shifts were within about 5% of those of PySCF with all electrons, though each metal had only two or three gases. No larger cell was tried, and no second code has repeated a film.", "lab_check": "Against hydroxyls' measured O 1s shifts in eight crystalline hydroxides and oxyhydroxides, r²SCAN's were 14% (0.16 eV) off on average, mostly too small, which passes our bar of 25%. LAK's and HSE06's were 12% off. In amorphous InGaZnO₄, ZnGa₂O₄ and ZnAl₂O₄, seven separations of O 1s from a metal's line, less the same in that metal's own oxide, were 92% (0.23 eV) off in r²SCAN, which misses that bar, though the sources themselves scatter by 0.1 to 0.3 eV. The shifts of metal–metal bonds in GaSe and InSe had the right sign and were 33% too small, but are too few for a test. No shift at a vacancy or a hydride was checked.", "series": "XPS shifts: oxygen vacancies in amorphous Ga–Zn oxide (Ga:Zn = 2:1)", "cell": {"name": "cell 5, site 133", "atoms_with_no_defect": "Ga48 Zn24 O96", "side_Å": 12.79, "film's_density_g/cm³": 5.08}, "charge": "0", "metals_about_the_vacant_site_in_the_perfect_film": "Ga3", "atoms_within_4_Å_of_the_defect_or_described_below,_by_their_numbers_in_this_cell,_xyz_in_Å": "the vacant site: 0.00 0.00 0.00; Ga 25: -1.04 0.24 1.16; Ga 23: 1.19 -0.55 1.05; O 159: -0.86 2.06 1.49; O 141: -2.10 -0.79 -1.83; O 82: 2.67 -1.16 0.13; O 129: 0.75 -2.36 1.55; O 95: -2.81 -0.19 0.88; O 79: -1.02 -0.72 2.94; O 161: 1.70 0.35 2.72; Zn 56: -3.28 0.44 -0.87; Zn 68: 0.55 3.27 0.88; O 142: -0.78 1.90 -2.82; O 94: 2.43 2.37 0.87; Ga 16: -1.45 0.24 -3.22; Ga 5: -0.85 -2.54 2.36; Zn 59: 1.93 -3.07 0.19; O 111: 3.06 0.84 -1.90; O 101: -2.80 2.27 -0.97; O 80: 0.31 3.69 -0.96; O 126: 1.00 -3.39 -1.49; Zn 62: 1.10 -2.07 -3.09; O 98: 0.29 -0.45 -3.85", "about_this_form": ["The film doesn't go back once this defect is undone, so its changes include a lasting rearrangement."], "atoms": [{"line": "O 1s of atom 98", "is": "the most changed O within 4 Å", "neighbours_(and_how_many_O_each_metal_has)": "Ga at 1.97 Å (4 O), Zn at 1.97 Å (4 O), Zn at 2.10 Å (4 O), Zn at 2.11 Å (4 O)", "from_the_defect_Å": 3.89, "in_the_perfect_film": "Ga at 1.81 Å (4 O), Zn at 1.84 Å (4 O), Zn at 1.95 Å (4 O)", "moved_from_there_Å": 1.03, "initial-state_shift_in_r²SCAN_eV": 0.73, "of_which_the_change_from_the_perfect_film_eV": 0.85, "shift_with_the_hole_eV": {"r²SCAN": 0.34, "LAK": 0.34, "HSE06": 0.35}}, {"line": "Ga 2p of atom 23", "is": "a metal with a share of the trapped electrons", "neighbours": "O at 1.85, 1.92 and 1.97 Å; nearest metal Ga at 2.37 Å", "from_the_defect_Å": 1.68, "in_the_perfect_film": "O at 1.84, 1.86, 1.86 and 1.89 Å; nearest metal Zn at 2.78 Å", "moved_from_there_Å": 0.28, "s_electrons_gained_in_r²SCAN": 0.12, "initial-state_shift_in_r²SCAN_eV": 0.18, "of_which_the_change_from_the_perfect_film_eV": -0.16, "shift_with_the_hole_eV": {"r²SCAN": -0.21, "LAK": -0.2, "HSE06": -0.24}}, {"line": "Ga 2p of atom 25", "is": "a metal with a share of the trapped electrons", "neighbours": "O at 1.84, 1.86 and 2.03 Å; nearest metal Ga at 2.37 Å", "from_the_defect_Å": 1.58, "in_the_perfect_film": "O at 1.80, 1.83, 1.87 and 1.89 Å; nearest metal Ga at 2.90 Å", "moved_from_there_Å": 0.31, "s_electrons_gained_in_r²SCAN": 0.11, "initial-state_shift_in_r²SCAN_eV": 0.14, "of_which_the_change_from_the_perfect_film_eV": 0.14, "shift_with_the_hole_eV": {"r²SCAN": -0.29, "LAK": -0.28, "HSE06": -0.33}}], "other_atoms_within_4_Å": {"columns": "the atom (and its neighbours), its distance from the defect in Å, its initial-state shift in r²SCAN, and the change in that from the perfect film, in eV", "rows": ["O 159 (Ga2Zn) 2.68 0.03 0.00", "O 141 (Ga2Zn, was Ga2Zn2) 2.90 -0.06 0.01", "O 82 (Ga2Zn) 2.91 0.00 -0.05", "O 129 (Ga2Zn) 2.92 -0.24 -0.01", "O 95 (Ga2Zn) 2.95 -0.24 0.03", "O 79 (Ga4, was Ga3) 3.19 0.27 0.26", "O 161 (Ga3) 3.22 0.35 -0.04", "Zn 56 (4 O) 3.42 -0.15 0.09", "Zn 68 (4 O) 3.43 -0.21 0.01", "O 142 (Ga3, was Ga3Zn) 3.49 -0.53 -0.03", "O 94 (Ga2Zn) 3.51 0.50 0.25", "Ga 16 (4 O) 3.54 0.14 0.18", "Ga 5 (4 O) 3.57 0.03 0.10", "Zn 59 (4 O) 3.63 0.01 0.18", "O 111 (Ga2Zn) 3.70 0.44 0.29", "O 101 (Ga2Zn) 3.73 -0.43 0.02", "O 80 (GaZn2) 3.82 -0.80 -0.04", "O 126 (GaZn3) 3.83 0.44 0.10", "Zn 62 (4 O) 3.88 0.76 0.57"]}, "initial-state_shifts_in_r²SCAN_of_the_cell's_95_O": {"mean_change_from_the_perfect_film_of_the_14_within_4_Å_eV": 0.12, "greatest_eV": {"here": 0.82, "at_the_same_sites_in_the_perfect_film": 0.9}, "number_over_+0.8_eV": {"here": 1, "at_the_same_sites_in_the_perfect_film": 1}}, "mean_seconds_for_one_hole_on_16_vCPUs,_with_the_last_two_starting_from_r²SCAN's_orbitals": {"the start in PBEsol": 249, "r²SCAN": 275, "LAK": 305, "HSE06": 3090}, "run_times": ["r²SCAN ground state, with core levels and field gradients, in VASP, 2 runs (167 to 168 atoms): 432 to 681 s each on 16 vCPUs (AMD EPYC, Intel Xeon).", "single points with a core hole in r²SCAN, then LAK, then HSE06, in VASP, 3 runs (167 atoms): 2,594 to 4,978 s each on 16 vCPUs (AMD EPYC).", "LAK ground state, with core levels and field gradients, in VASP (167 atoms): 418 s on 16 vCPUs (AMD EPYC).", "HSE06 ground state, with core levels and field gradients, in VASP (167 atoms): 4,562 s on 16 vCPUs (AMD EPYC)."]}